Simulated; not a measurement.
{"formula": "K3Cu3P2", "space_group": "R-3m", "property": "elastic stiffness", "method": {"name": "r²SCAN, from the stresses under strains of about 1% with the atoms relaxed, at 0 K", "program": "dft", "known_error": "In our tests of r²SCAN on semiconductors and insulators without moments, the bulk modulus was typically 6% from the measured one (167 crystals), and the shear modulus 4%, mostly too high (57)."}, "notes": ["The constants are the independent ones, in Voigt's notation, with x along a and y in the plane of a and b.", "The first three moduli are a polycrystal's, as Hill's means of Reuss's and Voigt's bounds, and they give the sound speeds and the Debye temperature. The hydrostatic bulk modulus is a single crystal's, in the limit of zero pressure. The minimum conductivity is Cahill's estimate of what vibrations alone would carry in the same solid fully disordered, at high temperature, and isn't the crystal's.", "An elastically stable crystal can still have unstable vibrations.", "The remaining notes are on the crystal's structure and ground state.", "The gap in r²SCAN is typically 20 to 30% too narrow, by our tests."], "caution": "Some of these results are doubtful; see the notes after them.", "values": {"bulk_modulus_GPa": 30.0, "shear_modulus_GPa": 13.8, "young_modulus_GPa": 35.8, "poisson_ratio": 0.3, "elastically_stable": true, "elastic_constants_GPa": {"C11": 49.1, "C12": 13.6, "C13": 22.4, "C33": 58.5, "C44": 17.1, "C14": -11.5}, "density_g_per_cm3": 3.32, "hydrostatic_bulk_modulus_GPa": 29.5, "bulk_modulus_bounds_GPa": [29.5, 30.4], "shear_modulus_bounds_GPa": [10.6, 16.9], "universal_anisotropy_index": 3.0, "bulk_over_shear_modulus": 2.18, "young_moduli_along_x_y_z_GPa": [27.8, 27.8, 42.5], "linear_compressibilities_along_x_y_z_per_TPa": [13.5, 13.5, 6.72], "longitudinal_sound_speed_km_per_s": 3.81, "transverse_sound_speed_km_per_s": 2.04, "mean_sound_speed_km_per_s": 2.27, "debye_temperature_K": 238, "minimum_lattice_thermal_conductivity_W_per_m_K": 0.54}, "structure": {"cell": {"a": 5.674, "c": 19.913}, "sites": [["K", "3a", 0, 0, 0], ["K", "6c", 0, 0, 0.4084], ["Cu", "9d", 0.5, 0, 0.5], ["P", "6c", 0, 0, 0.243]], "relaxed_in": "r²SCAN", "starting_structure": "a measured one from the Crystallography Open Database"}, "ground_state": {"method": "r²SCAN", "program": "dft", "energy_above_hull_meV_per_atom": 0, "magnetic_order": "none"}, "notes_on_the_results": {"notes": ["The crystal is so anisotropic that its polycrystal's shear modulus, and what follows from that, is only a rough guide."]}, "run_times": {"this_property": ["r²SCAN relaxation in a fixed cell for the elastic constants, 5 runs (8 atoms, 100 k-points): from 7 s to 29 s (both of those: 3 steps) on 4 vCPUs, summing to 95 s."]}}